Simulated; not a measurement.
{"compound": "BBr3", "formula": "BBr3", "g_per_mol": 250.5, "smiles": "BrB(Br)Br", "crystal": "The start is a measured structure (Krossing and Santiso-Quinones, 2008, Zeitschrift fuer Anorganische und Allgemeine Chemie 634 704; COD 1511460). As it's used here, it's in P6_3/m and is made of molecules, with 2 BBr3 in a primitive cell.", "method": "Plane-wave PAW DFT in VASP 6.6.1, at 520 eV, without spin–orbit coupling. rev-vdW-DF2 relaxed the crystal, with its cell and in its starting symmetry unless a mode at Γ proved clearly unstable, and the free molecule. r²SCAN-D4, r²SCAN+rVV10 and, in all but the dearest crystals, PBE0-D4 are single points on those structures. The compound is taken to stay this crystal and to evaporate whole: melting, other crystal forms, the loss of a ligand and decomposition weren't calculated, so a value doesn't show that it can be sublimed. Each molecule is in a cube that keeps it over 9 Å from its images, with a dipole correction. The crystal's k-mesh is 3×3×3 for its energies, in a primitive cell of 6.4×6.4×6.8 Å. PBE0's exact exchange is cut off at 7 Å in both phases. No larger or smaller molecule was tried in the vapour. Every method shares rev-vdW-DF2's harmonic vibrations. The crystal has no thermal expansion or disorder, which overstates the entropy of sublimation and the pressure. The gas is ideal, with one conformer and any mirror image. Above its melting point the real pressure is the liquid's, which is lower. The vibrations come from finite differences, of 0.015 Å in the gas and 0.015 Å in the crystal, in a cell of 168 atoms at one k-point, with Phonopy and no dipole–dipole correction. Imaginary modes count as real, and none as under 8 cm⁻¹.", "known_errors": ["In a check against measurements, rev-vdW-DF2 met our marks for enthalpies and temperatures, but missed our mark for changes between like compounds. They're mostly halides, carbonyls, cyclopentadienyls and β-diketonates, with no amide or alkoxide. Some vibrations, single points and gases' shapes were redone after its first scores.", "On 69 measured crystals the enthalpy's mean error was 13% in rev-vdW-DF2, 13% in r²SCAN-D4, 19% in r²SCAN+rVV10 and 11% in PBE0-D4, with biases of +8%, +3%, +17% and +3%. Part of that is the measurements', as two of one compound differ by 13% on average, in the 39 that have several. In rev-vdW-DF2 the change between 92 like pairs was off by 14 kJ/mol (81% of its mean size), with the right sign in 40 of the 53 changes of 10 kJ/mol or more.", "On 29, the kelvins at which a measured pressure is reached were off by 8%, 12%, 8% and 12%, in that order of methods, and the pressures by a mean 1.0, 1.6, 1.0 and 1.7 powers of ten. For the 16 metal-organics, hypothetical packings included, log10 of the calculated pressure over the measured one averaged +1.2, +1.9, +0.1 and +2.4, and 9 M(acac)3's entropies of sublimation were 12 to 20% too high, which r²SCAN+rVV10's high enthalpies offset.", "Hypothetical packings were off by 24% in 25 enthalpies and 15% in 6 temperatures, in rev-vdW-DF2. The worst temperature, ZrBr4's, was off by -44%.", "A second DFT program, our DFT code, repeated 44 early crystals' static energies on the same structures. It differed by a mean 1.5% in r²SCAN+rVV10, but was always lower in rev-vdW-DF2: by 4 to 7% for compounds with carbon, and by up to 18% for halides.", "In small crystals, 680 eV (six tested) or finer grids (five) moved the static energies by 0.6% at most. Another 3 Å on the least vacuum and the mesh's least repeat (eleven) moved them by up to 0.3%, or 2% in SbI3. A larger cell for the vibrations moved six crystals' entropies by up to 1.6%, and their lowest optical modes by up to 7%, but in 39 whose first cell had forces of over 0.04 eV/Å it moved the entropy by up to 6%, and in 17 of those a low mode by 10 to 58%. ", "For a random 30 early molecules of over 35 atoms, a longer search of the gas's shapes, from another seed, gained at most 0.6 kJ/mol (0.3% of the static energy). "], "spin": {"net_unpaired_electrons": "0", "about": "No other spin of the crystal's own molecule was calculated."}, "sublimation": [{"change": "BBr3, crystal → BBr3, gas", "static_energy_kJ_per_mol": {"rev-vdW-DF2": 52.1, "r²SCAN-D4": 43.9, "r²SCAN+rVV10": 50.3, "PBE0-D4": 54.7, "range": "10.8 kJ/mol, 21% of their mean size"}, "enthalpy_at_298_K_kJ_per_mol": {"rev-vdW-DF2": 47.2, "r²SCAN-D4": 39.0, "r²SCAN+rVV10": 45.5, "PBE0-D4": 49.8, "range": "10.8 kJ/mol, 24% of their mean size"}, "entropy_at_298_K_and_1_bar_J_per_mol_K": 157, "zero_point_change_kJ_per_mol": -1.3}], "vapour_pressure_over_the_crystal": {"°C": [-100, -50, 0, 25], "log10_Pa": {"rev-vdW-DF2": [-1.2, 2.1, 4.2, 4.9], "r²SCAN-D4": [1.3, 4.0, 5.7, 6.4], "r²SCAN+rVV10": [-0.7, 2.5, 4.5, 5.2], "PBE0-D4": [-2.0, 1.5, 3.7, 4.5], "range": [3.3, 2.5, 2.0, 1.9]}, "K_at_which_it_is_133_Pa_(1_Torr)": {"rev-vdW-DF2": 224, "r²SCAN-D4": 186, "r²SCAN+rVV10": 216, "PBE0-D4": 236, "range": "50 K, 23% of their mean size"}}, "parts_of_the_first_static_energy_kJ_per_mol": {"parting_the_rigid_molecules_in_rev-vdW-DF2": 52.1, "their_relaxing_in_the_gas_in_rev-vdW-DF2": 0.0, "the_D4_term_of_r²SCAN-D4": 26.1, "the_D4_term_of_PBE0-D4": 58.9}, "in_rev-vdW-DF2": {"mean_bonds_Å": {"measured": {"B–Br": 1.898}, "relaxed_crystal": {"B–Br": 1.911}, "gas": {"B–Br": 1.908}}, "crystal": {"density_g_per_cm3": 3.447, "short_contacts_between_molecules_Å": {"Br···Br": 3.78, "Br···B": 4.12}, "lowest_optical_modes_at_Γ_cm-1": "30 30 40 40 40 48 50 50 63 149 149 149", "space_group": "P6_3/m", "hall_symbol": "-P 6c", "cell_Å_and_degrees": [6.419, 6.419, 6.765, 90.0, 90.0, 120.0], "fractional_sites": "Br 0.0450 0.3605 0.2500; B 0.3333 0.6667 0.2500"}, "gas": {"BBr3": {"search": "The learned potential OrbMol-v2 relaxed 8 shaken starts, with any groups turned, and no other isomer tried. DFT relaxed the shape that it has in the crystal's start, and the potential's lowest. They ended within 0.3 kJ/mol.", "dipole_D": 0.0, "symmetry_within_0.3_Å": {"symmetry_number": 6}, "lowest_modes_cm-1": "145 145 270 368 792 792", "structure_Å": "Br -0.818 1.412 -0.988; Br -0.719 -0.524 1.688; Br 1.536 -0.889 -0.700; B 0.000 0.000 0.000"}}}, "run_times": ["r²SCAN single point on a molecule, to choose its spin, in VASP (4 atoms): 32 s on 16 vCPUs (AMD EPYC).", "rev-vdW-DF2 relaxation of a crystal and its cell in VASP (8 atoms): 49 s on 16 vCPUs (AMD EPYC).", "rev-vdW-DF2 force constants of a crystal by finite differences in VASP (168 atoms): 7,078 s on 16 vCPUs (Intel Xeon).", "phonons and free energies from the force constants, in Phonopy (8 atoms): 2 s on 4 vCPUs (Intel Xeon).", "single points on a crystal, up to r²SCAN+rVV10, in VASP (8 atoms): 37 s on 16 vCPUs (AMD EPYC).", "single points on a crystal, up to PBE0, in VASP (8 atoms): 280 s on 16 vCPUs (AMD EPYC).", "rev-vdW-DF2 single point on a molecule in its crystal's shape, in VASP (4 atoms): 72 s on 16 vCPUs (AMD EPYC).", "a search of a molecule's shapes, with the learned potential OrbMol-v2 (4 atoms): 13 s on 8 vCPUs (Intel Xeon).", "rev-vdW-DF2 relaxation of a molecule in VASP, 2 runs (4 atoms): 93 to 142 s each on 16 vCPUs (AMD EPYC).", "rev-vdW-DF2 force constants of a molecule by finite differences in VASP (4 atoms): 291 s on 16 vCPUs (AMD EPYC).", "single points on a molecule, up to r²SCAN+rVV10, in VASP (4 atoms): 93 s on 16 vCPUs (AMD EPYC).", "single points on a molecule, up to PBE0, in VASP (4 atoms): 84 s on 16 vCPUs (AMD EPYC)."]}